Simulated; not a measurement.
{"formula": "Sc2Pd3Cu4", "space_group": "C2/m", "property": "electric field gradients and quadrupole couplings", "method": {"name": "r²SCAN", "program": "our DFT code", "known_error": "In our tests on 74 crystals, 83 quadrupole couplings of various elements lay typically 10% from the measured ones, and within 25% four times in five, though small ones can be far off."}, "notes": ["The gradients are for atoms at rest. Vzz is the tensor's principal value of largest size. A coupling is the size of eQVzz/h, for the isotope's tabulated quadrupole moment Q (Stone, IAEA, INDC(NDS)-0833, 2021). A site's number counts its element's sites in the structure's order."], "caution": "Some of these results are doubtful; see the notes after them.", "structure": {"cell": {"a": 8.939, "b": 3.815, "c": 8.208, "beta": 111.35}, "sites": [["Sc", "4i", 0.3334, 0, 0.7734], ["Pd", "2a", 0, 0, 0], ["Pd", "4i", 0.3383, 0, 0.4398], ["Cu", "4i", 0.0059, 0, 0.6676], ["Cu", "4i", 0.3318, 0, 0.107]], "relaxed_in": "r²SCAN", "starting_structure": "a calculated one from the Alexandria database"}, "values": {"sites": {"Sc": {"Vzz_1e21_V_per_m2": 1.23, "asymmetry": 0.26, "isotope": "45Sc", "quadrupole_coupling_size_MHz": 6.53, "highest_NQR_line_MHz": 1.39}, "Pd1": {"Vzz_1e21_V_per_m2": -15.2, "asymmetry": 0.14, "isotope": "105Pd", "quadrupole_coupling_size_MHz": 242, "highest_NQR_line_MHz": 72.3}, "Pd2": {"Vzz_1e21_V_per_m2": -6.49, "asymmetry": 0.47, "isotope": "105Pd", "quadrupole_coupling_size_MHz": 103, "highest_NQR_line_MHz": 29.9}, "Cu1": {"Vzz_1e21_V_per_m2": 1.79, "asymmetry": 0.08, "Vzz_axis": "at 71° to its shortest bond (to Cu)", "isotope": "63Cu", "quadrupole_coupling_size_MHz": 9.54, "highest_NQR_line_MHz": 4.78}, "Cu2": {"Vzz_1e21_V_per_m2": 0.6, "asymmetry": 0.03, "Vzz_axis": "at 76° to its shortest bond (to Cu)", "isotope": "63Cu", "quadrupole_coupling_size_MHz": 3.22, "highest_NQR_line_MHz": 1.61}}}, "ground_state": {"method": "r²SCAN", "program": "our DFT code", "energy_above_hull_meV_per_atom": 82, "magnetic_order": "none"}, "notes_on_the_results": {"notes": ["By Löwdin's projections, Cu1's d orbitals hold 9.75 electrons, and dxy + dx²−y² − (dxz + dyz)/2 − dz² is +0.01, with z along the axis of Vzz; Cu2's d orbitals hold 9.75 electrons, and dxy + dx²−y² − (dxz + dyz)/2 − dz² is 0.00, with z along the axis of Vzz. These counts move charge from anions to cations, so they compare only between sites with like neighbours, and to about 0.03 electron. A positive imbalance makes Vzz more positive, but uneven p orbitals, which aren't counted, often outweigh it.", "The gradient at Pd1 and Pd2 is what is left of large parts that cancel. In our repeats of gradients over 0.3 × 10²¹ V/m² that passed our other checks, our DFT code's and VASP's sizes differed by over a quarter at 3 of 36 sites of Pd and 12 of 55 of Pt.", "At Sc, Pd1 and Pd2, a coarser mesh of k-points may change the gradient by up to a quarter, or by 0.04 × 10²¹ V/m² where it is small."]}, "run_times": {"this_property": ["Our DFT code, r²SCAN single point with electric field gradients, 2 runs (9 atoms): 32 s (1,512 k-points) and 61 s (3,240 k-points) on 16 vCPUs (AMD EPYC).", "Our DFT code, r²SCAN single point (9 atoms, 675 k-points): 21 s on 16 vCPUs (AMD EPYC).", "Together these used 30 vCPU-minutes."]}}